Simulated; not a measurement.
{"formula": "RbInZrF6", "space_group": "P-31c", "property": "effective masses", "method": {"name": "r²SCAN without spin–orbit coupling or phonons, as the bare bands' conductivity masses, averaged over each edge's carriers at 300 K", "program": "The DFT code and BoltzTraP2 26.3.1", "known_error": "In our tests against HSE06 with spin–orbit coupling, r²SCAN's mean masses were 8% off for the electrons of 12 semiconductors and 13% off for the holes of nine, which were mostly too light."}, "notes": ["A carrier's mass is the harmonic mean over directions.", "The distance to the next band is the least at one k-point, among the states within 0.1 eV of the edge.", "The remaining notes are on the crystal's structure and ground state.", "The gap of a halide in r²SCAN is typically 25 to 35% too narrow, by our tests."], "structure": {"cell": {"a": 6.846, "c": 8.137}, "sites": [["Rb", "2c", "1/3", "2/3", 0.25], ["In", "2b", 0, 0, 0], ["Zr", "2d", "2/3", "1/3", 0.25], ["F", "12i", 0.0965, 0.4158, 0.6112]], "relaxed_in": "r²SCAN", "starting_structure": "a calculated one from the Alexandria database"}, "values": {"electron_mass_mₑ": 0.67, "electron_masses_by_direction_mₑ": {"in the ab plane": 3.1, "along c": 0.26}, "electron_density_of_states_mass_mₑ": 1.2, "effective_density_of_conduction_states_at_300_K_per_cm3": 3.4e+19, "conduction_bottom_at": "Γ", "distance_to_the_next_conduction_band_eV": 1.93, "hole_mass_mₑ": 1.2, "hole_masses_by_direction_mₑ": {"in the ab plane": 2.9, "along c": 0.55}, "hole_density_of_states_mass_mₑ": 1.5, "effective_density_of_valence_states_at_300_K_per_cm3": 4.6e+19, "valence_top_at": "Γ", "distance_to_the_next_valence_band_eV": 0.89}, "ground_state": {"method": "r²SCAN", "program": "dft", "energy_above_hull_meV_per_atom": 81, "magnetic_order": "none"}, "run_times": {"this_property": ["r²SCAN single point with band energies (18 atoms, 48 k-points, bands at 27 k-points): 11 s on 4 vCPUs (Intel Xeon).", "r²SCAN single point with band energies, 5 runs (18 atoms, 48 k-points): from 9 s (bands at 162 k-points) to 32 s (bands at 320 k-points) on 16 vCPUs, summing to 1.7 min.", "BoltzTraP2, band interpolation and Boltzmann transport (18 atoms, 2 bands, 543 irreducible k-points): 15 s on 4 vCPUs (AMD EPYC).", "Together these used 29 vCPU-minutes."]}}